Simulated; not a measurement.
{"formula": "VRhGa2", "space_group": "Fm-3m", "property": "plasma frequency and Fermi velocity", "method": {"name": "r²SCAN", "program": "The DFT code and BoltzTraP2 26.3.1", "known_error": "In our tests on 28 metals, its plasma frequencies missed the measured ones by 13% in the median and were mostly too high, most of all in the magnets Fe and FeSn, at 1.7 and 2.6 times the measured."}, "notes": ["BoltzTraP2 interpolated the bands from 286 irreducible k-points. The sums over the Fermi surface are at 300 K, without spin–orbit coupling. The plasma frequency is Drude's, unscreened. All electrons are taken to have one mean free path λ, which isn't calculated. Correlations that make electrons heavier are left out.", "These are the figures of the magnetic order that is given, and can change much with that order.", "The remaining notes are on the crystal's structure and ground state.", "r²SCAN can give a metal moments that are too large, or that the real one lacks, and can choose the wrong order."], "values": {"plasma_frequency_eV": 5.21, "rms_fermi_velocity_1e5_m_per_s": 6.31, "resistivity_times_mean_free_path_1e-16_ohm_m2": 11.8, "spin_polarisation_of_current_percent": 14}, "structure": {"cell": {"a": 6.078}, "sites": [["V", "4a", 0, 0, 0], ["Rh", "4b", 0.5, 0.5, 0.5], ["Ga", "8c", 0.25, 0.25, 0.25]], "relaxed_in": "r²SCAN", "starting_structure": "a calculated one from the Alexandria database"}, "ground_state": {"method": "r²SCAN", "program": "dft", "energy_above_hull_meV_per_atom": 21, "magnetic_order": "ferromagnetic"}, "notes_on_the_results": {"notes": ["The mean plasma frequency is 3.94 eV for the majority spin and 3.41 eV for the minority spin, which add in squares. In these sums the two spins have 0.23 and 0.14 states per eV and atom, with root-mean-square velocities of 6.08 and 6.65 × 10⁵ m/s. With one relaxation time, the current's spin polarisation is 14%, in favour of the majority spin."]}, "run_times": {"this_property": ["r²SCAN single point with band energies, 5 runs (4 atoms, 16×16×16 k-mesh, spin-polarised): from 14 s (bands at 56 k-points) to 29 s (bands at 320 k-points) on 4 vCPUs, summing to 1.7 min.", "BoltzTraP2, band interpolation and Boltzmann transport, 3 runs (4 atoms, 8 bands): from 14 s (56 irreducible k-points) to 18 s (286 irreducible k-points) on 4 vCPUs (AMD EPYC), summing to 46 s.", "Together these used 9.7 vCPU-minutes."]}}